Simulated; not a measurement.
{"formula": "GaN", "space_group": "P6_3mc", "property": "point defect", "of": {"defect": "W on Ga's site"}, "method": {"name": "r²SCAN supercell at one k-point, searched from several starting structures in PBEsol, relaxed in VASP, given its energies by single points in our DFT code, corrected for its size, and set against HSE06's band edges, with VASP's changes of energy in a larger supercell of 140 atoms", "program": "VASP 6.6.1 for the supercells' structures, with our DFT code for their energies, our DFT code for the band edges and the permittivity, and pydefect 0.10.1 for the correction", "known_error": "Twenty-nine levels of Ti to Cu, nearly all in tetrahedral semiconductors, were 0.2 eV from measured ones on average, but both in gaps of over 3.5 eV were 0.8 too high; formation energies were 0.5 eV off for Schottky and Frenkel pairs, nearly all in halides, and a like calculation of neutral oxygen vacancies was 0.8 eV off; those tests had no larger supercell and no 4d or 5d guest. All those tests but the oxygen vacancies' had VASP's energies for the supercells, and not our DFT code's. The cells weren't relaxed again in our DFT code, which would usually change the energies only slightly. A capture's relaxation and emission peak are more sensitive to that."}, "notes": ["Charges from +3 to +1 were calculated, in a supercell of 72 atoms whose images lie 9.5 Å apart. There, at one mean-value k-point, away from Γ, VASP relaxed eleven defect structures with PBEsol, and then, with r²SCAN, the best at each charge that the defect held. A relaxation stops, often at its first step in the second functional, once it is predicted to gain under 4 meV more in the first or 8 meV in the second, and that gain is counted. One that runs out of steps may have up to 50 meV left. The size correction (after Kumagai and Oba) uses a static permittivity of 9.6 to 10.6 by axis.", "Where W has a partly filled d or f shell, its levels are less sure, since r²SCAN misplaces such a shell.", "Spin–orbit coupling is left out, though it is strong in the 5d shell of W, so any level or spin that involves that shell is less sure.", "The remaining notes are on the crystal's structure and ground state.", "The gap in r²SCAN is typically 20 to 30% too narrow, by our tests."], "caution": "Some of these results are doubtful; see the notes after them.", "structure": {"cell": {"a": 3.183, "c": 5.183}, "sites": [["Ga", "2b", "1/3", "2/3", 0], ["N", "2b", "1/3", "2/3", 0.3768]], "relaxed_in": "r²SCAN", "starting_structure": "a calculated one from the Materials Project"}, "values": {"host_band_gap_eV": 3.2, "stable_charges": [3, 2, 1, 0], "further_charges_may_be_stable": true, "transition_levels": [{"charges": "+3/+2", "above_valence_band_eV": 1.56, "below_conduction_band_eV": 1.64}, {"charges": "+2/+1", "above_valence_band_eV": 1.98, "below_conduction_band_eV": 1.22}, {"charges": "+1/0", "above_valence_band_eV": null, "below_conduction_band_eV": null}], "formation_energy_with_fermi_level_at_valence_band_top_eV": {"+3": null, "+2": -1.3, "+1": 0.68, "0": null}, "formation_energy_with_fermi_level_in_mid_gap_eV": 1.9, "growth_for_these_energies": {"favours_the_defect": "most", "chemical_potentials_from_elements_at_0_K_eV": {"W": 0.0, "Ga": -0.28}, "in_equilibrium_with": ["N₂ gas at 1000 K and 1 bar", "elemental W"]}, "unpaired_electrons": {"+3": 0, "+2": 1, "+1": 2}, "capture_of_a_carrier": {"charge_before": 3, "captures": "electron", "zero_phonon_line_eV": 1.64, "relaxation_energy_eV": 0.5, "mean_phonon_energy_meV": 86, "huang_rhys_factor": null, "classical_barrier_to_nonradiative_capture_eV": null, "emission_peak_if_radiative_eV": 1.14, "emission_width_at_300_K_eV": 0.51}}, "ground_state": {"method": "r²SCAN", "program": "our DFT code", "energy_above_hull_meV_per_atom": 0, "magnetic_order": "none"}, "notes_on_the_results": {"notes": ["Aligned by the mean electrostatic potential, HSE06's valence-band top lies 0.56 eV below r²SCAN's, and its conduction-band bottom 0.30 eV above r²SCAN's, whose gap is 2.34 eV with the supercell's settings. Unless it is said below, a deep level stays put while those edges move, so its depth changes by that edge's shift.", "The formation energies and levels are from single points in our DFT code with r²SCAN, at the same k-point, on the structures that VASP relaxed: the perfect cell's and the defect's at charges of +3, +2 and +1. The elements' energies are our DFT code's too, as the chemical potentials are. The structures, the spins, the orbitals that decide which states count, the band masses, the changes in the larger supercell and the relaxation that follows a capture are VASP's. So are r²SCAN's own gap and band edges above.", "With r²SCAN, VASP also relaxed the states that are stable or nearly so in a larger supercell, of 140 atoms whose images lie 12.2 Å apart, and corrected them likewise. That changed their energies by −0.05 eV at +3, +0.08 eV at +2 and +0.08 eV at +1. The results include those changes, while the structures, the relaxation that follows a capture and any other state's energy are the first cell's. Counting from the valence-band top, the first cell alone gave (+3/+2) at 1.42 eV; (+2/+1) at 1.98 eV; (+1/0) not settled. A still larger cell might move (+3/+2) by up to as much again, either way.", "The level (+1/0) isn't given: a further electron may well be held like the one before it, but this method can't show how deeply. It isn't known whether the defect can turn negative.", "At a charge of +3, it has 4 N at 1.89 Å, where Ga had 4 N at 1.95 Å. At a charge of +2, with one unpaired electron and 82% of the atoms' spin on one W, it has 4 N at 1.93 to 1.96 Å, where Ga had 4 N at 1.95 Å. At a charge of +1, with two unpaired electrons and 85% of the atoms' spin on one W, it has 4 N at 1.99 to 2.04 Å, where Ga had 4 N at 1.95 Å.", "At a charge of +3 the defect can capture an electron from the conduction-band bottom, which frees 1.64 eV. The atoms then move, by 1.1 amu^½ Å in mass-weighted distance, and give 0.50 eV to phonons, so the emission peaks at 1.14 eV. Of that relaxation, 0.15 eV is the correction for the cell's size, mostly for the ions' polarisation beyond it. The motion and its forces are only those within the cell. By the forces that set off that motion, the phonons' mean energy is 86 meV. That makes the band 0.49 eV wide at half its height in the cold, and 0.51 eV at 300 K. The classical barrier to capture and the Huang–Rhys factor are too sensitive to the small forces that were left on the initial structure to be given. Any error in HSE06's gap passes into these energies. Stiff modes rule the phonons' mean energy, so a Huang–Rhys factor made from it would be a lower bound. This isn't the light of a transition within W's own d or f shells, which wasn't calculated. In our tests in GaN, this method's emission peaks were 0.15 to 0.9 eV too low.", "These numbers aren't settled, and are only for information. With the Fermi level at the valence-band top, the formation energy came out at 3.85 eV or less at a charge of 0. A bound isn't a run's energy, but that of the next charge with a weakly bound carrier added.", "N₂ is taken as no richer than at 1000 K and 1 bar, and all else is at 0 K. With the Fermi level less than 0.95 eV above the valence-band top its energy is below zero, so it would form until it had pushed the Fermi level back.", "The size correction reaches 1.9 eV in the first supercell, so the energy at a charge of +3 is less sure. Each charge's spin was chosen at a k-point that splits degenerate levels, and in PBEsol unless another came close there, so a higher one may be the true one. Only the nearest neighbours are listed, so longer bonds may be left out. HSE06 often makes so wide a gap too narrow, by a few tenths of an eV or, in the widest, by over 2 eV, so levels may lie further from one edge or both than is given, and one just inside the true gap may be missed. The edges' error also passes into the formation energies of charged states, and of those with a shallow or localised carrier.", "The functionals r²SCAN, HSE06 and DD-RSH-CAM agree that this defect can turn positive (a donor level), and that it is stable at a charge of +3, +2, +1 and 0. A level counts here however deep it is, and needn't dope the crystal. Further charges may be stable in each. Of the levels that can be compared, (+3/+2) differs most: r²SCAN, HSE06 and DD-RSH-CAM put it 49%, 45% and 48% of the way up their gaps, and differ by 4% of the gap. Levels that aren't settled in r²SCAN, HSE06 or DD-RSH-CAM are left out of this comparison, and the functionals may differ more on those. These results aren't independent: each hybrid starts from r²SCAN's structures and spins and tries no other charge, and r²SCAN takes HSE06's band edges. The programs differ too, since r²SCAN's energies are our DFT code's and a hybrid's are VASP's, which can account for part of any disagreement. In r²SCAN, the two programs put this defect's levels up to 0.06 eV apart, or 1.8% of the gap.", "This study doesn't settle the formation energy at a charge of +3, so no value is given for it."]}, "run_times": {"this_property": ["Our DFT code, r²SCAN single point, 5 runs: from 5 s (4 atoms, 245 k-points) to 96 s (72 atoms, 1 k-point, spin-polarised, charged cell) on 4 vCPUs, summing to 4.1 min.", "Our DFT code, HSE06 single point (4 atoms, 245 k-points): 9 s on 16 vCPUs (AMD EPYC).", "Our DFT code, r²SCAN single point with band energies (4 atoms, 486 k-points, bands at 4 k-points): 3 s on 4 vCPUs (AMD EPYC).", "Our DFT code, r²SCAN DFPT Γ-point phonons, permittivity and Born charges with their ground state (4 atoms, 486 k-points, further k-points of its own for the field's response): 17 s on 4 vCPUs (AMD EPYC).", "pydefect, finite-size charge corrections, 19 runs: 1 to 4 s each on 4 vCPUs (AMD EPYC), summing to 50 s.", "Its runs, timed or not, include those on the perfect crystal, and any on an element, but not those behind its hull of competing phases."]}}